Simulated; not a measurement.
{"formula": "TmOs2Si2", "space_group": "I4/mmm", "property": "Mössbauer parameters", "of": {"nucleus": "189Os"}, "method": {"name": "r²SCAN", "program": "our DFT code", "known_error": "These runs use's own PAW data, which differ from the ground state's."}, "notes": ["The parameters are for atoms at rest. Velocities are for the γ ray of 36.2 keV. The coupling is eQVzz, for the ground level's tabulated quadrupole moment Q of +860 mb (Stone, IAEA, INDC(NDS)-0833, 2021).", "The isomer shift is against a source of ¹⁸⁹Ir, from the density at the nucleus by a straight line that is fitted to the measured shifts of 5 sites. So few sites, none of them in an alloy, make the known error itself unsure, and three of them are complex ions, which we calculated in salts of our own choice. We haven't compared this nucleus's calculated couplings with measured ones. Any hyperfine field from the 4f moments of Tm is left out.", "Spin–orbit coupling is left out, which can move the gradients at and beside Os. In our tests it moved some heavy elements' by next to nothing, and Bi's in Bi₂Se₃ by over half.", "The remaining notes are on the crystal's structure and ground state.", "Tm is calculated as trivalent, with its 4f electrons held in the core, so their moment and levels are left out. Its PAW file is pslibrary's, regenerated with an added f projector that was set by agreement with VASP.", "The ground state's values with spin–orbit coupling are our DFT code's without it, plus the changes that VASP finds in r²SCAN, since our DFT code can't add it with our PAW files that hold 4f electrons in the core."], "values": {"sites": {"Os": {"isomer_shift_mm_per_s": 0.17, "quadrupole_coupling_mm_per_s": 12.86, "Vzz_1e21_V_per_m2": 18.1, "asymmetry": 0, "Vzz_axis": "along c"}}}, "structure": {"cell": {"a": 4.149, "c": 9.508}, "sites": [["Tm", "2a", 0, 0, 0], ["Os", "4d", 0, 0.5, 0.25], ["Si", "4e", 0, 0, 0.372]], "relaxed_in": "r²SCAN", "starting_structure": "a calculated one from the Materials Project"}, "ground_state": {"method": "r²SCAN", "program": "our DFT code", "energy_above_hull_meV_per_atom": 0, "magnetic_order_without_4f_moments": "none"}, "notes_on_the_results": {"notes": ["By Löwdin's projections in our DFT code, Os's d orbitals hold 7.28 electrons, and dxy + dx²−y² − (dxz + dyz)/2 − dz² is −0.18, with z along the axis of Vzz. These counts move charge from anions to cations, so they compare only between sites with like neighbours, and to about 0.03 electron. A positive imbalance makes Vzz more positive, but uneven p orbitals, which aren't counted, often outweigh it."]}, "run_times": {"this_property": ["Our DFT code, r²SCAN single point with electric field gradients (5 atoms, 4,800 k-points): 51 s on 4 vCPUs (Intel Xeon).", "Our DFT code, r²SCAN single point with electric field gradients on a coarser k-mesh as a check (5 atoms, 2,304 k-points): 16 s on 4 vCPUs (Intel Xeon).", "Our DFT code, r²SCAN single point (5 atoms, 1,152 k-points): 10 s on 4 vCPUs (AMD EPYC).", "Together these used 5.1 vCPU-minutes."]}}